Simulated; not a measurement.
{"formula": "MgV2O6", "space_group": "C2/c", "property": "surface energy and band edges", "of": {"face": "(1 1 -1)", "termination": "O, with V at 0.36 Å beneath it as cut"}, "method": {"name": "r²SCAN on a slab, with HSE06 for the band edges that are marked so", "program": "dft", "known_error": "In our tests on ten faces, ionisation energies were on average 0.4 eV off in HSE06 and 0.8 in r²SCAN, and up to 1.1 and 1.7 too low (MgO), and seven faces' affinities 0.3 and 0.4 eV off on average, and up to 0.9 and 1.2; the surface energy is untested."}, "notes": ["The band edges are the crystal's own, and leave out the face's states in the gap.", "The cut breaks 3.9 Mg–O (2.12 Å) and 3.9 V–O (1.76 Å) bonds per nm², for the two new faces together.", "The slab is bare and stoichiometric. A learned potential (PET-OMat) chose its cut and starting positions, from which r²SCAN relaxed it, with its middle held. A reconstruction may have been missed.", "The remaining notes are on the crystal's structure and ground state.", "In our tests on thirteen oxides of pentavalent V, the gap in r²SCAN was from 13% narrower than the measured one to 30% wider, and more often wider."], "caution": "Some of these results are doubtful; see the notes after them.", "structure": {"cell": {"a": 10.004, "b": 8.972, "c": 5.789, "beta": 110.86}, "sites": [["Mg", "4e", 0, 0.0859, 0.25], ["V", "8f", 0.2037, 0.4102, 0.2461], ["O", "8f", 0.117, 0.0781, 0.6381], ["O", "8f", 0.1387, 0.4915, 0.9492], ["O", "8f", 0.1484, 0.2371, 0.2272]], "relaxed_in": "r²SCAN", "starting_structure": "a guess, made by putting other elements into another crystal's structure, and relaxing or resizing it with learned potentials", "slab": {"atoms": 90, "thickness_A": 23.8, "surface_cell": {"a": 6.72, "b": 7.62, "gamma": 96.1}}}, "values": {"surface_energy_J_per_m2": 0.56, "ionisation_energy_eV": 8.89, "electron_affinity_eV": 5.65, "ionisation_energy_hse06_eV": 9.7, "electron_affinity_hse06_eV": 5.26, "gap_at_face_eV": 2.6, "filled_surface_states_above_valence_top_eV": 0.64, "tensile_surface_stress_averaged_over_directions_N_per_m": -0.3, "outer_atoms_move_out_from_slab_middle_A": {"O": 1.15}}, "ground_state": {"method": "r²SCAN", "program": "dft", "energy_above_hull_meV_per_atom": 0, "magnetic_order": "none"}, "notes_on_the_results": {"notes": ["Relaxing moves O atoms by up to 2.8 Å, so the values are of a face that has rearranged, and may no longer end as it was cut."]}, "run_times": {"this_property": ["The learned potential PET-OMat, first guess at the structure, which DFT may not use (18 atoms): 9 s on 4 vCPUs (Intel Xeon).", "The learned potential PET-OMat, screening and relaxations of candidate slabs, 3 runs (at most 128 atoms): from 3.0 min (1 face) to 8.9 min (13 faces) on 16 vCPUs (AMD EPYC), summing to 15 min.", "r²SCAN relaxation in a fixed cell, 6 runs (cell with vacuum): from 23 s (54 atoms, 9 k-points, 6 steps) to 2.1 min (90 atoms, 9 k-points, 6 steps) on 16 vCPUs, summing to 5.7 min.", "r²SCAN single point, 8 runs (cell with vacuum): from 11 s (54 atoms, 4 k-points) to 77 s (90 atoms, 12 k-points) on 16 vCPUs, summing to 3.5 min.", "r²SCAN single point, 4 runs: from 16 s (18 atoms, 48 k-points) to 46 s (36 atoms, 6 k-points, cell with vacuum) on 4 vCPUs (Intel Xeon), summing to 94 s.", "r²SCAN single point with band energies, 3 runs (cell with vacuum): from 45 s (90 atoms, 9 k-points, bands at 20 k-points) to 2.3 min (90 atoms, 12 k-points, bands at 22 k-points) on 16 vCPUs, summing to 3.8 min.", "r²SCAN single point with band energies, 2 runs (18 atoms, bands at 1 k-point): 8 s (30 k-points) and 9 s (36 k-points) on 4 vCPUs (Intel Xeon).", "HSE06 single point with band energies (18 atoms, 30 k-points, bands at 3 k-points): 19 s on 16 vCPUs (Intel Xeon).", "HSE06 single point, 3 runs (cell with vacuum): from 44 s (36 atoms, 6 k-points) to 75 s (54 atoms, 4 k-points) on 16 vCPUs, summing to 2.8 min.", "Together these used 8.5 vCPU-hours.", "These runs were for 3 cuts of its faces together."]}}